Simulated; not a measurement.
{"material": "A free film of polar orthorhombic (Pca2₁) ZrO2 with (101) faces, 7 layers of cations thick, at its crystal's own lattice, bare", "series": ["A free film of polar orthorhombic (Pca2₁) ZrO2 with (101) faces, at its crystal's own lattice, bare. What changes is the thickness.", "A free film of a compound in the phase polar orthorhombic (Pca2₁) with (101) faces, 7 layers of cations thick, at its crystal's own lattice, bare. What changes is the compound.", "A free film of ZrO2 with faces that come from the fluorite cube's {110}, 7 layers of cations thick, at its crystal's own lattice, bare. What changes is the phase and its face."], "method": "Plane-wave PAW DFT in VASP 6.6.1, with static nuclei and a 600 eV cutoff, on a neutral periodic film of Zr14O28 with 14 Å of vacuum and a dipole correction. It was cut from the crystal's r²SCAN+rVV10 structure (indexed on a cell of 5.273, 5.062 and 5.085 Å at 90.0°, 90.0° and 90.0°), with a face of 5.062 × 7.325 Å at 90.0°. Energies are on a 2×1 k-mesh that is shifted off Γ. Levels are on a 2×2 one with Γ, which can miss a band's edge, and so are HSE06's energies, as differences from r²SCAN+rVV10's. One-shot HSE06 is HSE06's energy and levels on r²SCAN+rVV10's orbitals, without self-consistency. There is no vibrational energy, substrate or electrode. The learned potential PET-MAD, with an electrostatic term of ours, relaxed 565 arrangements of a face on 1 cut between the layers of cations, with the inside held, and then 32 whole films. It also relaxed 17 starts made from the forms that like films take at another thickness or strain, in a smaller cell or in a like compound. This film comes from such a start. With steps from PET-MAD, r²SCAN+rVV10 relaxed 7 structures, and this is the lowest that keeps the phase. The others ended +0.02, +0.08, -0.39, -0.39, -0.39 and -0.39 eV from it. No larger cell was searched, and no other phase unless this film or a like one fell into it. Every atom was free, with no symmetry. The other functionals' values are single points on that structure and on its crystal's. By our own marks, a film keeps its phase if at most a twentieth of its middle layers' bonds break, as few are new, and as vectors they lie within 0.35 Å of the crystal's on average. A bond that moves by over 1.2 Å counts as broken.", "known_errors": ["r²SCAN+rVV10's bare surface energies, as means over Wulff shapes, against 17 measured on oxides, nearly all by calorimetry on powders: 28% off on average (our mark is 25%), and 7 are too large in size; the changes between them are 79% off (mark 50%), and 37 of 49 go the right way. This missed our marks. The measurements disagree too: monoclinic ZrO2 has 3.45 J/m² by its heat of solution (Radha et al., 2009), and 1.93 by that of adsorbing water (Drazin and Castro, 2015).", "r²SCAN+rVV10's shifts of the outer atoms, against 18 from diffraction on TiO2, Al2O3, MgO and ZnO: 64% off on average (our mark is 40%), and 12 are too large in size; 16 of 18 have the right sign. This missed our marks.", "The crystals' ionisation energies in HSE06, one-shot or self-consistent, against 9 from photoemission on oxides and GaN: 7% off on average (our mark is 10%), and 3 are too large in size; the changes between them are 71% off (mark 50%), and 24 of 27 go the right way. This missed our marks.", "A search with twice the effort, from another seed, found a lower form, by over 0.02 J/m², in 0 of 40 bare films that keep their phase. The largest gain was 0.00 J/m², or 0% of their mean surface energy.", "The records give the forms so found, but a film with no such start may have missed as much.", "In PBEsol, Quantum ESPRESSO's energies for each area differ from VASP's by 1.1% on average, in 82 of our bare films.", "On average over the 319 of our bare ZrO2 films that had both, one-shot HSE06 differs from self-consistent HSE06 by 0.2% in the energy for each area, +0.05 eV (+0.6%) in the ionisation energy and +0.12 eV (+2.4%) in the gap."], "doubts": ["Some of these results are doubtful; see the notes after them."], "thickness_at_the_crystal's_density_nm": 1.28, "r²SCAN+rVV10_phase": "Of the 67 bonds that its middle has as cut, it has broken 1, and it has made 1 new. As vectors they lie 0.31 Å from the crystal's. The coordination there is 6.6. So it keeps its phase. It is only metastable, as another film that was found lies 0.39 eV a cell (28 meV per cation) lower in r²SCAN+rVV10, at the same lattice. Of the 67 bonds that that one's middle has as cut, it has broken 2, and it has made 4 new. As vectors they lie 0.49 Å from the crystal's. The coordination there is 6.6. So it has left its phase, as it was cut. Of the compound's crystals that we calculated, each turned and strained to fit, the nearest to its middle is tetragonal (P4₂/nmc), with the atoms a root-mean-square 0.20 Å off, and the next is cubic P-43m (the rhombohedral R3m phase before any strain), at 0.24 Å. That is no close fit.", "energies": {"about": "The film's energy over that of its crystal, for the area of its two faces, so it's their mean.", "excess_energy_J_per_m2": {"r²SCAN+rVV10": 2.109, "r²SCAN": 1.866, "PBEsol": 1.756, "LDA": 2.002, "one-shot HSE06": 1.755, "HSE06": 1.753, "spread_as_percent_of_the_main_value": 17}, "the_compound's_usual_phase": "monoclinic (P2₁/c)", "the_film's_energy_over_that_phase's_crystal_meV_per_cation": {"r²SCAN+rVV10": 732.0, "r²SCAN": 666.9, "PBEsol": 632.8, "LDA": 702.0, "one-shot HSE06": 642.6, "HSE06": 642.2}, "its_own_crystal's_part_of_that_meV_per_cation": {"r²SCAN+rVV10": 34.8, "r²SCAN": 50.0, "PBEsol": 52.3, "LDA": 40.1, "one-shot HSE06": 62.4, "HSE06": 62.7}}, "r²SCAN+rVV10_stress": {"about": "The film's stress beyond its crystal's, as the mean of its two faces. It's positive where a face would shrink, and x is along the cell's first axis.", "excess_stress_N_per_m": {"xx": -1.87, "yy": 3.73, "xy": 0.14}}, "r²SCAN+rVV10_polarisation": {"the_crystal's_bound_charge_by_formal_charges": "0.91 e on each face of the cell (39 μC/cm²), positive on the bottom", "cations'_mean_shift_against_the_anions_along_x_y_and_the_normal_A": {"in_the_crystal": [0.0, -0.201, -0.208], "in_the_film's_middle": [-0.029, -0.167, -0.061]}, "about_that_shift": "The film's is the crystal's, plus the mean change in each middle cation's offset from the centre of the 8 anions that are its nearest in the unstrained crystal. ", "that_shift_in_the_middle_along_the_crystal's_as_percent_of_it": 55}, "levels_eV": {"the_top's_vacuum_over_the_bottom's": {"r²SCAN+rVV10": 1.8, "r²SCAN": 1.8, "PBEsol": 1.66, "LDA": 1.67, "HSE06": 1.94}, "about_the_edges": "Against the vacuum beside each face. The film's own edges are its last filled and first empty levels, wherever in the film they lie. The crystal's edges are those of the bulk, placed by the mean potential at the middle layers' cations, so they leave out surface states and confinement.", "the_film's_own_edges": {"r²SCAN+rVV10": {"top": {"ionisation_energy": 6.7, "electron_affinity": 3.55}, "bottom": {"ionisation_energy": 4.9, "electron_affinity": 1.75}, "gap": 3.15}, "one-shot HSE06": {"top": {"ionisation_energy": 7.45, "electron_affinity": 3.11}, "bottom": {"ionisation_energy": 5.65, "electron_affinity": 1.31}, "gap": 4.34}, "HSE06": {"top": {"ionisation_energy": 7.41, "electron_affinity": 3.24}, "bottom": {"ionisation_energy": 5.46, "electron_affinity": 1.29}, "gap": 4.17}}, "the_crystal's_edges": {"r²SCAN+rVV10": {"top": {"ionisation_energy": 7.37, "electron_affinity": 2.99}, "bottom": {"ionisation_energy": 5.57, "electron_affinity": 1.19}, "gap": 4.38}, "one-shot HSE06": {"top": {"ionisation_energy": 8.12, "electron_affinity": 2.51}, "bottom": {"ionisation_energy": 6.32, "electron_affinity": 0.71}, "gap": 5.6}, "HSE06": {"top": {"ionisation_energy": 8.13, "electron_affinity": 2.63}, "bottom": {"ionisation_energy": 6.18, "electron_affinity": 0.68}, "gap": 5.5}}}, "r²SCAN+rVV10_structure": {"about": "Coordinations are Hoppe's effective ones, with their weighted bond lengths. An anion's charge is Bader's, with its hydrogens'. A face's anions are those down to 1.2 Å under its outer layer of cations.", "space_group_within_0.05_A": "P1", "its_cut_leaves_two_like_faces": false, "the_crystal": {"coordination": 6.8, "bond_A": 2.148, "bader_charge_e": 2.68, "anions": ["4 O on 3 cations at 2.12 Å, -1.33 e", "4 O on 4 cations at 2.19 Å, -1.35 e"]}, "layers_of_cations_from_the_top": {"coordination": [5.0, 6.0, 6.4, 6.6, 6.6, 6.5, 4.6], "bond_A": [2.079, 2.111, 2.145, 2.143, 2.137, 2.154, 2.045], "bader_charge_e": [2.6, 2.66, 2.68, 2.68, 2.67, 2.65, 2.58]}, "spacings_between_them_A": [1.534, 1.981, 1.939, 1.729, 1.778, 1.823], "their_changes_from_the_crystal's_percent": [-16.2, 8.3, 6.0, -5.5, -2.8, -0.4], "each_face's_anions_and_any_foreign_ones_inside": {"top": ["2 O on 2 cations at 2.02 Å, -1.25 e", "2 O on 3 cations at 2.13 Å, -1.31 e"], "bottom": ["1 O on 2 cations at 2.05 Å, -1.32 e", "3 O on 3 cations at 2.17 Å, -1.32 e"]}, "cell_A": [[5.062, 0.0, 0.0], [0.0, 7.325, 0.0], [0.0, 0.0, 26.4]], "fractional_positions": {"O": "0.1333 0.2578 0.7356; 0.5975 0.6675 0.7224; 0.1104 0.7889 0.7051; 0.5713 0.2686 0.6971; 0.0270 0.4763 0.6484; 0.5746 0.9731 0.6452; 0.0828 0.0925 0.6376; 0.5250 0.5300 0.6313; 0.0402 0.7618 0.5937; 0.4843 0.2329 0.5725; 0.9724 0.3297 0.5581; 0.4960 0.7781 0.5556; 0.9290 0.9976 0.5186; 0.5126 0.4997 0.5012; 0.0421 0.6221 0.4987; 0.4379 0.0298 0.4918; 0.9947 0.2623 0.4436; 0.4878 0.2768 0.4283; 0.4258 0.7634 0.4257; 0.8970 0.8940 0.4193; 0.8776 0.5548 0.4024; 0.4011 0.5079 0.3581; 0.5339 0.0279 0.3550; 0.0691 0.1480 0.3524; 0.8527 0.4760 0.3101; 0.0048 0.8197 0.3076; 0.4718 0.7671 0.2841; 0.3102 0.2768 0.2644", "Zr": "0.3139 0.4897 0.7044; 0.2889 0.0448 0.7015; 0.7941 0.7385 0.6590; 0.7578 0.2629 0.6306; 0.2459 0.5384 0.5717; 0.2478 0.9904 0.5679; 0.7101 0.2438 0.5030; 0.7111 0.7765 0.4897; 0.2417 0.5095 0.4390; 0.2391 0.0297 0.4226; 0.7615 0.3059 0.3720; 0.7095 0.7482 0.3550; 0.2768 0.0236 0.2967; 0.2288 0.5317 0.2921"}}, "notes_on_the_results": {"doubts": ["By formal charges, the crystal's polarisation and any moved ions leave over 11 μC/cm² on each face. So its energy and stress include those of the field and the changed polarisation throughout it, and aren't its faces' own.", "No barrier towards the lower film was calculated, so this one may only rest on a shoulder on the way there."]}, "run_times": ["a crystal's r²SCAN+rVV10 relaxation in VASP, with steps from PET-MAD, 10 runs (12 to 24 atoms): 274 to 1,537 s each on 16 vCPUs (AMD EPYC, Intel Xeon).", "a search of the faces with the learned potential PET-MAD, 2 runs (42 atoms): 318 to 493 s each on 16 vCPUs (Intel Xeon).", "a film's r²SCAN+rVV10 relaxation in VASP, with steps from PET-MAD, 9 runs (42 atoms): 381 to 2,185 s each on 16 vCPUs (AMD EPYC, Intel Xeon).", "relaxations with the learned potential PET-MAD, 4 runs (42 atoms): 40 to 85 s each on 8 vCPUs (AMD EPYC, Intel Xeon).", "a film's single points in VASP, in r²SCAN+rVV10, r²SCAN, PBEsol and the LDA, with Bader's charges by critic2 (42 atoms): 484 s on 16 vCPUs (Intel Xeon).", "a film's one-shot HSE06 single point in VASP, after one in r²SCAN+rVV10 (42 atoms): 621 s on 16 vCPUs (Intel Xeon).", "a film's HSE06 single point in VASP, after one in r²SCAN+rVV10 (42 atoms): 2,884 s on 32 vCPUs (Intel Xeon).", "a crystal's single points in VASP, in r²SCAN+rVV10, r²SCAN, PBEsol and the LDA, with Bader's charges by critic2 (12 atoms): 180 s on 8 vCPUs (AMD EPYC).", "a crystal's one-shot HSE06 single point in VASP, after one in r²SCAN+rVV10, 3 runs (12 atoms): 143 to 197 s each on 8 vCPUs (AMD EPYC, Intel Xeon).", "a crystal's HSE06 single point in VASP, after one in r²SCAN+rVV10, 3 runs (12 atoms): 1,148 to 1,358 s each on 32 vCPUs (AMD EPYC).", "a crystal's single points in VASP, in r²SCAN+rVV10, r²SCAN, PBEsol and the LDA, with Bader's charges by critic2, 2 runs (12 atoms): 179 to 240 s each on 16 vCPUs (AMD EPYC).", "a crystal's r²SCAN+rVV10 relaxation in VASP, with steps from PET-MAD, 2 runs (12 atoms): 330 to 446 s each on 8 vCPUs (Intel Xeon)."]}